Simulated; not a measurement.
{"formula": "Cu2ZnSiS4", "space_group": "I-42m", "property": "Pockels effect", "method": {"name": "r²SCAN perturbation theory for χ⁽²⁾, the Raman tensors, the Born charges and the vibrations at Γ, in a clamped cell at 0 K and at low optical frequency", "program": "The DFT code, with our own scripts for combining those by Veithen, Gonze and Ghosez's formula", "known_error": "In our tests on ten bulk crystals with gaps over 1.5 eV in r²SCAN, a main entry was typically 16% from the measured one and 0.6 to 1.3 times it, but three or four times off against films of AlN and GaN, and other entries were rougher."}, "notes": ["r is in Voigt's notation, with x, y and z along a, b and c. Symmetry gives the entries that aren't listed, and all change sign in the inverted crystal.", "Each largest value is over all polarisations of the light and directions of the field. The field's sense, which isn't given, is the one that makes r positive, and its parts' signs follow that.", "A field E changes the refractive index n by −n³rE/2.", "Copper's filled 3d levels lie too high in r²SCAN, which often makes the gap far too narrow, so the electrons' response may be several times too large.", "The remaining notes are on the crystal's structure and ground state.", "r²SCAN puts Cu's and Ag's filled d levels too high, so such a compound's gap is typically 0.6 to 1.1 eV too narrow, and can close."], "values": {"largest_r_pm_per_V": 0.85, "largest_n3r_pm_per_V": 15.1, "largest_n3r_over_the_permittivity_along_the_field_pm_per_V": 1.62, "of_the_largest_r": {"light_polarised": "at θ = 46° from z and φ = 45° from x", "field": "at θ = 77° from z and φ = 45° from x", "electrons_part_pm_per_V": 0.14, "ions_part_pm_per_V": 0.71, "clamped_permittivity_along_the_field": 9.35, "vibrations_that_give_most": [{"frequency_cm-1": 282, "part_pm_per_V": 0.36, "kinetic_energy": "78% on S and 12% on Cu"}, {"frequency_cm-1": 294, "part_pm_per_V": 0.33, "kinetic_energy": "84% on S"}, {"frequency_cm-1": 202, "part_pm_per_V": 0.17, "kinetic_energy": "37% on S, 28% on Zn, 20% on Cu and 15% on Si"}]}, "r_pm_per_V": {"r41": 0.83, "r63": 0.36}, "electrons_parts_pm_per_V": {"r41": 0.13, "r63": 0.13}, "ions_parts_pm_per_V": {"r41": 0.7, "r63": 0.23}, "refractive_indices_for_light_polarised": {"across c": 2.576, "along c": 2.653}}, "structure": {"cell": {"a": 5.225, "c": 10.486}, "sites": [["Cu", "4d", 0, 0.5, 0.25], ["Zn", "2a", 0, 0, 0], ["Si", "2b", 0, 0, 0.5], ["S", "8i", 0.2333, 0.2333, 0.3772]], "relaxed_in": "r²SCAN", "starting_structure": "a calculated one from the Alexandria database"}, "ground_state": {"method": "r²SCAN", "program": "dft", "energy_above_hull_meV_per_atom": 0, "magnetic_order": "none"}, "notes_on_the_results": {"notes": ["The electrons' response keeps r²SCAN's own gap, which is about 1.7 eV on its k-mesh, though a mesh can miss the band edges. The cell is clamped, as above its acoustic resonances, so the part that a piezoelectric strain adds is left out.", "The product n³r is largest for about the same light and field as r.", "The ratio of n³r to the clamped permittivity along the field is largest for about the same light and field as r."]}, "run_times": {"this_property": ["r²SCAN DFPT Raman tensors and χ⁽²⁾ with their ground state (8 atoms, 5×5×5 k-mesh, 8×8×8 k-mesh for the density and further k-points of its own for the field's response): 91 s on 16 vCPUs (AMD EPYC).", "r²SCAN DFPT Γ-point phonons, permittivity and Born charges with their ground state (8 atoms, 5×5×5 k-mesh, further k-points of its own for the field's response): 24 s on 16 vCPUs (AMD EPYC).", "Together these used 31 vCPU-minutes."]}}